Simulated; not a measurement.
{"formula": "Au2AlBi", "space_group": "R-3m", "property": "plasma frequency and Fermi velocity", "method": {"name": "r²SCAN", "program": "The DFT code and BoltzTraP2 26.3.1", "known_error": "In our tests on 28 metals, its plasma frequencies missed the measured ones by 13% in the median and were mostly too high, most of all in the magnets Fe and FeSn, at 1.7 and 2.6 times the measured."}, "notes": ["BoltzTraP2 interpolated the bands from 264 irreducible k-points. The sums over the Fermi surface are at 300 K, without spin–orbit coupling. The plasma frequency is Drude's, unscreened. All electrons are taken to have one mean free path λ, which isn't calculated. Correlations that make electrons heavier are left out."], "values": {"plasma_frequency_eV": 7.47, "rms_fermi_velocity_1e5_m_per_s": 11.4, "resistivity_times_mean_free_path_1e-16_ohm_m2": 10.2, "lowest_plasma_frequency_eV": 7.09, "highest_plasma_frequency_eV": 8.18, "resistivity_times_mean_free_path_along_best_axis_1e-16_ohm_m2": 8.79, "resistivity_times_mean_free_path_along_worst_axis_1e-16_ohm_m2": 11.1}, "structure": {"cell": {"a": 4.247, "c": 16.448}, "sites": [["Au", "6c", 0, 0, 0.2798], ["Al", "3a", 0, 0, 0], ["Bi", "3b", 0, 0, 0.5]], "relaxed_in": "r²SCAN", "starting_structure": "a calculated one from the Alexandria database"}, "ground_state": {"method": "r²SCAN", "program": "dft", "energy_above_hull_meV_per_atom": 107, "magnetic_order": "none"}, "notes_on_the_results": {"notes": ["The plasma frequency is 7.09 eV in the ab plane and 8.18 along c, with a root mean square of 7.47. On their own k-mesh, these sums have 0.35 states per eV and atom at the Fermi level.", "The resistivity times λ is 11.1 × 10⁻¹⁶ Ω m² in the ab plane and 8.79 along c, with a harmonic mean of 10.2."]}, "run_times": {"this_property": ["r²SCAN single point with band energies, 3 runs (4 atoms, 675 k-points): from 9 s (bands at 133 k-points) to 13 s (bands at 320 k-points) on 4 vCPUs (AMD EPYC), summing to 32 s.", "BoltzTraP2, band interpolation and Boltzmann transport, 2 runs (4 atoms, 4 bands): 8 s (264 irreducible k-points) and 10 s (133 irreducible k-points) on 4 vCPUs (Intel Xeon).", "Together these used 3.3 vCPU-minutes."]}}